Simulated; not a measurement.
{"formula": "Ca2Al2O5", "space_group": "Ima2", "property": "refractive index and optical absorption", "method": {"name": "r²SCAN by independent particles, moved to HSE06's gap, without excitons, local fields, phonons or spin–orbit coupling", "program": "dft", "known_error": "In our tests on 54 crystals with direct gaps over 1.2 eV, it missed the refractive index measured below the gap by 3% on average, while Abbe numbers were about a quarter too high, and absorption near the edge was often only half the measured."}, "notes": ["The remaining notes are on the crystal's structure and ground state.", "The measured crystal that matches it was made under high pressure, and may be only metastable at normal pressure.", "The gap in r²SCAN is typically 20 to 30% too narrow, by our tests."], "structure": {"cell": {"a": 14.376, "b": 5.403, "c": 5.227}, "sites": [["Ca", "8c", 0.1073, 0.0245, 0], ["Al", "4a", 0, 0, 0.4937], ["Al", "4b", 0.25, 0.5745, 0.043], ["O", "4b", 0.25, 0.6364, 0.3795], ["O", "8c", 0.0103, 0.7477, 0.2448], ["O", "8c", 0.1412, 0.0561, 0.4794]], "relaxed_in": "r²SCAN", "starting_structure": "a measured one from the Crystallography Open Database"}, "values": {"refractive_index_at_long_wavelengths": 1.75, "electronic_permittivity": 3.07, "refractive_index_at_589_nm": 1.77, "refractive_index_at_589_nm_by_polarisation": {"along a": 1.78, "along b": 1.77, "along c": 1.76}, "birefringence_at_long_wavelengths": 0.019, "birefringence_at_589_nm": 0.019, "abbe_number": 57, "onset_of_direct_absorption_at_1_per_μm_eV": 6.03, "onset_above_band_gap_eV": 0.73, "onset_of_direct_absorption_at_10_per_μm_eV": 7.09, "direct_absorption_at_589_nm_per_μm": 0, "efficiency_of_an_ideal_solar_cell_0.5_μm_thick_by_direct_absorption_percent": 0.0}, "ground_state": {"method": "r²SCAN", "program": "dft", "energy_above_hull_meV_per_atom": 0, "magnetic_order": "none"}, "notes_on_the_results": {"notes": ["Every transition is moved up by 0.96 eV, which makes the least direct gap 5.30 eV, as in HSE06. That is also its band gap.", "The transition across r²SCAN's least direct gap, at Γ, is forbidden or nearly so: its Kane energy 2|p|²/m is under 0.01 eV. The first transition at that point whose mean Kane energy is 1 eV or more lies 0.53 eV higher.", "Direct absorption that is under 1 per μm, but can still matter in a thick piece, begins at the least direct gap of 5.30 eV.", "Some polarisation reaches 1 per μm at 5.86 eV, and at 6.34 eV all of them do, a spread of 0.48 eV. By axis, it is first reached at 6.34 eV along a, 6.23 eV along b and 5.86 eV along c.", "Up to 12 eV, the mean ε₂, smoothed, has a peak of 4.7 at 10.4 eV.", "The onsets share the error of HSE06's gap. In our tests on crystals other than halides to which it gave 4 to 6 eV, HSE06 missed 14 measured band gaps by 0.4 eV on average, nearly always too narrow, and 28 edges of absorption by as much, either way."]}, "run_times": {"this_property": ["HSE06 single point with band energies (18 atoms, 32 k-points, bands at 1 k-point): 41 s on 16 vCPUs (Intel Xeon).", "r²SCAN single point with independent-particle optics, 2 runs (18 atoms, 120 k-points): 29 s (1 k-point for the optics, 49 empty bands) and 5.3 min (68 empty bands) on 4 vCPUs (Intel Xeon).", "Together these used 34 vCPU-minutes."]}}